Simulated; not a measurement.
{"formula": "MnGa2Se4", "space_group": "I-4", "property": "shifts of the vibrations at Γ with pressure", "method": {"name": "harmonic modes at Γ, from force constants by displacements in r²SCAN, in cells with 2% less and more volume, with the shape and atoms relaxed, in the same magnetic order", "program": "The DFT code, with our own scripts for the modes and their slopes", "known_error": "We haven't tested a magnet's slopes against measurement, but in 14 insulators without moments, half of 62 measured slopes, all under 10 cm⁻¹ per GPa, were met within 0.4."}, "notes": ["A Grüneisen parameter is −d ln ν/d ln V, and a slope is that times the frequency over the bulk modulus, both at zero pressure and 0 K.", "In our tests, two codes' Grüneisen parameters differed by up to 0.15 for lines above 170 cm⁻¹, and mostly by up to 0.4 for those from 90 to 150, and none under 90 was compared. For a line near 90 cm⁻¹ that pressure softens fast, they were −5.9 and −4.4.", "Polar modes are taken at their transverse frequencies.", "The magnetic order lowers the symmetry, and so splits some lines. Their means are given.", "The remaining notes are on the crystal's structure and ground state.", "r²SCAN can choose the wrong magnetic order, or give one to a crystal that really has none."], "caution": "The crystal's structure or ground state is in some doubt; see the notes after the results.", "structure": {"cell": {"a": 5.699, "c": 10.851}, "sites": [["Mn", "2a", 0, 0, 0], ["Ga", "2b", 0, 0, 0.5], ["Ga", "2c", 0, 0.5, 0.25], ["Se", "8g", 0.2345, 0.2468, 0.6335]], "relaxed_in": "r²SCAN", "starting_structure": "a measured one from the Crystallography Open Database"}, "values": {"highest_mode_slope_cm-1_per_GPa": 6.9, "highest_mode_gruneisen_parameter": 1.08, "least_gruneisen_parameter_of_modes_from_50_cm-1": 0.0, "modes": [{"frequency_cm-1": 76, "symmetry": "E", "allowed_in": "Raman and infrared", "gruneisen_parameter": 0.1, "slope_cm-1_per_GPa": 0.3, "kinetic_energy_and_motion": "Se 69%, Mn 19%"}, {"frequency_cm-1": 92, "symmetry": "B", "allowed_in": "Raman and infrared", "gruneisen_parameter": 0.3, "slope_cm-1_per_GPa": 0.7, "kinetic_energy_and_motion": "Se 40%, Mn 34%, Ga 26%"}, {"frequency_cm-1": 103, "symmetry": "E", "allowed_in": "Raman and infrared", "gruneisen_parameter": 0.0, "slope_cm-1_per_GPa": -0.1, "kinetic_energy_and_motion": "Se 50%, Ga 44%"}, {"frequency_cm-1": 119, "symmetry": "B", "allowed_in": "Raman and infrared", "gruneisen_parameter": 0.3, "slope_cm-1_per_GPa": 0.8, "kinetic_energy_and_motion": "Se 64%, Ga 35%"}, {"frequency_cm-1": 132, "symmetry": "A", "allowed_in": "Raman", "gruneisen_parameter": 1.4, "slope_cm-1_per_GPa": 4.8, "kinetic_energy_and_motion": "Se 100%"}, {"frequency_cm-1": 178, "symmetry": "A", "allowed_in": "Raman", "gruneisen_parameter": 0.83, "slope_cm-1_per_GPa": 3.8, "kinetic_energy_and_motion": "Se 100%"}, {"frequency_cm-1": 201, "symmetry": "A", "allowed_in": "Raman", "gruneisen_parameter": 0.62, "slope_cm-1_per_GPa": 3.2, "kinetic_energy_and_motion": "Se 100%; stretches Ga–Se"}, {"frequency_cm-1": 210, "symmetry": "E", "allowed_in": "Raman and infrared", "gruneisen_parameter": 1.33, "slope_cm-1_per_GPa": 7.2, "kinetic_energy_and_motion": "Mn 63%, Se 32%; stretches Mn–Se"}, {"frequency_cm-1": 221, "symmetry": "B", "allowed_in": "Raman and infrared", "gruneisen_parameter": 0.53, "slope_cm-1_per_GPa": 3.0, "kinetic_energy_and_motion": "Se 57%, Ga 37%; stretches Ga–Se"}, {"frequency_cm-1": 225, "symmetry": "B", "allowed_in": "Raman and infrared", "gruneisen_parameter": 1.23, "slope_cm-1_per_GPa": 7.1, "kinetic_energy_and_motion": "Mn 48%, Se 34%, Ga 18%; stretches Mn–Se"}, {"frequency_cm-1": 233, "symmetry": "E", "allowed_in": "Raman and infrared", "gruneisen_parameter": 0.89, "slope_cm-1_per_GPa": 5.3, "kinetic_energy_and_motion": "Se 50%, Ga 49%; stretches Ga–Se"}, {"frequency_cm-1": 245, "symmetry": "E", "allowed_in": "Raman and infrared", "gruneisen_parameter": 0.66, "slope_cm-1_per_GPa": 4.2, "kinetic_energy_and_motion": "Ga 63%, Se 37%; stretches Ga–Se"}, {"frequency_cm-1": 246, "symmetry": "B", "allowed_in": "Raman and infrared", "gruneisen_parameter": 1.08, "slope_cm-1_per_GPa": 6.9, "kinetic_energy_and_motion": "Ga 57%, Se 43%; stretches Ga–Se"}], "bulk_modulus_GPa": 39, "percent_change_of_axes_for_1_percent_of_volume": {"a": 0.39, "c": 0.23}}, "measured": ["Measured: bulk modulus 44 GPa (low-pressure tetragonal phase, high-pressure X-ray diffraction)."], "ground_state": {"method": "r²SCAN", "program": "dft", "energy_above_hull_meV_per_atom": 0, "magnetic_order": "antiferromagnetic"}, "notes_on_the_results": {"notes": ["A separate calculation of its harmonic spectrum, by frozen waves, found no imaginary mode at its own wavevectors.", "The remaining notes are on the crystal's structure and ground state.", "Without a U, the gap in r²SCAN of a compound with moments on an open d shell can be several times too narrow."]}, "run_times": {"this_property": ["r²SCAN relaxation in a fixed cell, 9 runs (14 atoms, 126 k-points, spin-polarised): from 73 s (1 step) to 3.3 min (5 steps) on 16 vCPUs (AMD EPYC), summing to 21 min.", "r²SCAN finite-difference Γ-point phonons with their ground state, 3 runs (14 atoms, 60 k-points, spin-polarised): 5.2 to 19 min each on 16 vCPUs (AMD EPYC), summing to 32 min.", "Together these used 14 vCPU-hours."]}}